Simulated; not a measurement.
{"step": "CNH2* → CNH* + H*", "face": "CoSi₂(110)", "about": "Part of a network of reactions for the thermal atomic layer deposition of CoSi2 on itself. The slab was cut from the crystal at rev-vdW-DF2's lattice (a = 5.349 Å), and is 7.6 Å thick, with its lowest 60% of atoms held and Co and Si outermost. In rev-vdW-DF2 its surface energy is 16% above that of the lowest face that was tried, (111), at chemical potentials midway between those of the film's equilibria with its two neighbouring solids. In rev-vdW-DF2's tests of this slab with Cl, CO and an adatom, a finer k-mesh than the energies' moved an energy of adsorption by up to 0.03 eV (1.8%), a wider cell (where the site was the same) by 0.02 eV (1.3%), and more held layers by 0.03 eV (1.8%), where the percentages are of those energies' mean size.", "method": "Plane-wave PAW DFT in our DFT code. rev-vdW-DF2 made the structures and vibrations, from starts that learned potentials proposed, and r²SCAN+rVV10, optB88-vdW and RPBE are single points on those structures. optB88-vdW is close kin to rev-vdW-DF2, so their agreement shows little, and RPBE has no dispersion, so it binds large fragments too weakly. A star marks what is adsorbed. Each fragment is alone in its cell on a clean face, where a film that grows is crowded and rough. Energies are electronic, with no zero-point energy unless they say so. The slab is Co30Si60, with its lowest 54 atoms held, in a cell of 1.21 nm² by 25 Å, with a dipole correction. Its k-mesh is 2×2 shifted for structures and 3×3 shifted for energies, which are extrapolated from a Gaussian smearing of 0.2 eV. Each energy had a search for lower electronic states. rev-vdW-DF2's also tested for a magnet, and the other methods have spin only where it found one. Wavenumbers are with the slab held still, so by the reduced mass the stretch of a bond to one of its atoms is too low, by up to about half where that atom is much the lighter. Reactants and products are each at their lowest found, and apart, from runs that aren't among those timed here. Atoms count as bonded within 1.22 times the sum of their covalent radii plus 0.1 Å, and hollows of different stacking aren't told apart.", "search": "The learned potential PET-MAD began 18 scans and 40 guesses with the bonds half made, and refined the lowest, which it also tried at 24 other places. Another learned potential climbed from 32 copies of the lowest tops. DFT tried 2 of the lowest paths, and a lower one may exist. Moves between sites and conformers are taken to be faster than the step. One calculator jumped between all these structures, which is the likely cause of any warning on its trajectory's energy.", "known_errors": ["Against 15 barriers of small molecules on Ru, Rh, Ir and NiAl, derived from measurements (three are those of functionals that match molecular beams, one of them RPBE), the mean absolute error was 0.41 eV (46% of the mean size) in rev-vdW-DF2, 0.50 (55%) in r²SCAN+rVV10, 0.35 (39%) in optB88-vdW and 0.16 (18%) in RPBE. On average rev-vdW-DF2 put the 7 from the gas 0.56 eV (77%) too low, the 5 splittings on the surface 0.29 eV (31%) too low and the 3 recombinations 0.28 eV (22%) too high. In rev-vdW-DF2, 29 differences between them of over 0.2 eV (0.87 on average) were 58% off, and 86% had the right sign. So rev-vdW-DF2 missed our pass mark (0.2 eV and 25%, with differences under 50% off and 85% right in sign). RPBE met it. Trends between faces are barely tested. No measured case had a halogen, a precursor or a large ligand, or was on Mo or a silicide.", "A random 162 steps were searched again on PET-MAD alone, about three times as hard and from another seed. In rev-vdW-DF2 its top was over 0.1 eV lower (about 14% of a typical barrier) in 24, and that much higher in 11. Only 10 of the lower ones were converged saddles that lead to the products, and those were at most 0.5 eV lower.", "As a test of the program alone, VASP made r²SCAN+rVV10 single points on the same structures for 1099 steps of smaller fragments without spin. Its barriers differed from our DFT code's by a mean 0.004 eV (0.6% of their mean size), and by at most 0.03."], "outcome": "The top is a saddle that was converged on DFT's forces, with a negative curvature along its mode. DFT relaxations from its two sides gave the structures before and after it. Those could stop at 0.05 eV/Å, so either may be a shelf and no true minimum.", "top_above_the_reactants_eV": {"rev-vdW-DF2": 1.05, "r²SCAN+rVV10": 1.03, "optB88-vdW": 1.13, "RPBE": 1.23, "range": "0.20 eV, 18% of their mean size (0.10 eV without RPBE)"}, "reaction_energy_eV": {"rev-vdW-DF2": 0.24, "r²SCAN+rVV10": 0.21, "optB88-vdW": 0.19, "RPBE": 0.16, "range": "0.08 eV, 40% of their mean size (0.05 eV without RPBE)", "signs": "agree"}, "rates": {"about": "By transition-state theory, at kT/h over the highest in free energy of the top and the two sides, with no tunnelling, diffusion or count of equivalent paths. Where two fragments meet, a constant is per site, and is to be multiplied by both coverages. The adsorbate's atoms vibrate harmonically on a rigid slab, with imaginary modes and those under 50 cm⁻¹ raised to that, which understates the entropy of what is loosely bound.", "°C": [200, 300, 400], "forward": {"rev-vdW-DF2_zero_point_change_to_the_top_eV": -0.24, "rev-vdW-DF2_prefactor_over_the_top_at_300_°C_per_s": "3.9e+12", "log10_rate_constant_per_s": {"rev-vdW-DF2": [3.8, 5.4, 6.5], "r²SCAN+rVV10": [4.1, 5.6, 6.7], "optB88-vdW": [3.1, 4.8, 6.0], "RPBE": [2.0, 3.9, 5.2], "range": [2.1, 1.7, 1.5], "range_without_RPBE": [1.0, 0.8, 0.7]}}, "backward": {"rev-vdW-DF2_zero_point_change_to_the_top_eV": -0.04, "rev-vdW-DF2_prefactor_over_the_top_at_300_°C_per_s": "3.2e+11", "log10_rate_constant_per_s": {"rev-vdW-DF2": [3.2, 4.7, 5.7], "r²SCAN+rVV10": [3.2, 4.6, 5.6], "optB88-vdW": [2.0, 3.6, 4.8], "RPBE": [0.6, 2.4, 3.8], "range": [2.6, 2.3, 1.9], "range_without_RPBE": [1.2, 1.1, 0.9]}}}, "in_rev-vdW-DF2": {"apart": {"CNH2*": "C to 1 Co and 1 Si", "CNH*": "C to 1 Co", "H*": "H to 1 Co and 1 Si"}, "along_the_path": {"before": {"eV_against_the_top_on_the_structures_mesh": -1.06, "parting_N2–H4_Å": 1.02, "bonded": "C to 1 Co and 1 Si"}, "top": {"eV_against_the_top_on_the_structures_mesh": 0.0, "parting_N2–H4_Å": 1.51, "bonded": "C to 1 Co and 1 Si"}, "after": {"eV_against_the_top_on_the_structures_mesh": -0.5, "parting_N2–H4_Å": 3.13, "bonded": "C to 1 Co and 1 Si; H to 1 Co and 1 Si"}}, "at_the_top": {"bonds_to_the_slab_Å": {"C1–Co(s)": [1.89], "C1–Si(s)": [1.89]}, "own_bonds_Å": {"C1–N2": 1.28, "N2–H3": 1.03}, "bader_charge_e": -0.92, "bader_charges_e": {"C1": -0.16, "N2": -1.12, "H3": 0.36, "H4": -0.01}, "work_function_eV": {"clean": 5.09, "with_it": 4.98}, "d_band_centre_of_the_bonded_atoms_when_clean_eV": -1.17, "largest_move_of_a_slab_atom_Å": 0.19, "wavenumbers_cm-1": "1131i 192 274 396 402 462 579 713 984 1089 1503 3213", "structure_Å": "C1 0.00 0.00 1.14; N2 1.09 0.03 1.81; H3 1.49 -0.85 2.17; H4 2.20 0.78 1.11; Co(s) -1.20 -1.05 0.12; Si(s) -0.70 1.35 0.01"}}, "run_times": ["a search for a fragment's poses with the learned potential PET-MAD (94 atoms): 241 s on 16 vCPUs (AMD EPYC).", "a search for a step's saddles with the learned potential PET-MAD (94 atoms): 737 s on 16 vCPUs (AMD EPYC).", "rev-vdW-DF2 search for a saddle and its ends in our DFT code, with the learned potential PET-MAD choosing the steps (94 atoms): 2,097 s on 16 vCPUs (Intel Xeon).", "rev-vdW-DF2 relaxation of a slab in our DFT code (90 atoms): 25 s on 16 vCPUs (AMD EPYC).", "rev-vdW-DF2 single point on a slab in our DFT code, with a search for lower electronic states, 3 runs (90 to 94 atoms): 59 to 470 s each on 16 vCPUs (AMD EPYC, Intel Xeon).", "r²SCAN+rVV10 single point on a slab in our DFT code, with a search for lower electronic states, 2 runs (90 to 94 atoms): 132 to 138 s each on 16 vCPUs (AMD EPYC).", "optB88-vdW single point on a slab in our DFT code, with a search for lower electronic states, 2 runs (90 to 94 atoms): 42 to 154 s each on 16 vCPUs (AMD EPYC, Intel Xeon).", "RPBE single point on a slab in our DFT code, with a search for lower electronic states, 2 runs (90 to 94 atoms): 38 to 63 s each on 16 vCPUs (AMD EPYC, Intel Xeon).", "searches for saddles and their ends with a learned potential, and not DFT (94 atoms): 17 s on one shared H100.", "rev-vdW-DF2 force constants of an adsorbate by finite differences in our DFT code (94 atoms): 650 s on 16 vCPUs (Intel Xeon)."]}